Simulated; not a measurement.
{"material": "Fm-3m ThGe(100) on Fm-3m HfN(100)", "family": "joints between two conductors", "design": {"substrate": "HfN", "film": "ThGe", "fit": 1}, "method": "One abrupt interface between two stoichiometric slabs in vacuum, at 0 K, with the film strained to the substrate. Indices are on the axes of each space group's standard setting. Each crystal was relaxed beforehand in r²SCAN+rVV10 in VASP. The learned potential PET-MAD ranked its faces and endings, and with D3 chose the arrangement, and but for magnetic metals and some other magnets set the film's thinning and inner displacements and each slab's far face, which DFT holds as they are. r²SCAN+rVV10 in our DFT code (PAW, 480 eV, dipole correction) relaxed up to 6 Å on each side of the interface, and the same atoms of each slab alone, for up to three pairs of endings. The values are those of the pair with the highest work of separation less the cost of its two cuts, which is the potential's less what the bare slabs gain in DFT.", "check_against_measurements": {"summary": "The works were compared with published values for 30 pairs. The 6 pairs of solid elements, whose values rest on estimated surface energies, were 0.27 J/m² off (root mean square), but the 24 of a metal on a carbide, nitride or boride, mostly measured as liquid drops and then raised by 28% (the median by which the solid metals' calculated surface energies exceed their liquids' measured surface tensions), were 1.3 J/m² too high on average, and their differences hardly beat predicting none (1.15 against 1.26 J/m²). The work functions of 41 faces, nearly all of elements, were 0.31 eV off, and 0.11 eV too low on average. Works between other compounds, and the distance, are unchecked. About a fifth of the library was added after this comparison: most of its magnets, ordered alloys and semimetals, every crystal of over 24 atoms, and those with Pr, Nd or a noble gas.", "properties": {"work of separation": {"bar": "missed, with an error in a change of 1.18 J/m², against a bar of 0.45 and 1.44 for predicting no change", "least_change_taken_as_resolved": "1.45 J/m²"}, "contact potential": {"bar": "missed, with an error in a change of 0.41 eV, against a bar of 0.30 and 0.82 for predicting no change", "least_change_taken_as_resolved": "0.45 eV"}}}, "warnings": ["Nothing tests how far the two crystals would react in time, or whether this interface could be grown. Other faces, endings or oxygen contents can give very different values."], "substrate": {"formula": "HfN", "space_group": "Fm-3m", "lattice_lengths_A": [4.514, 4.514, 4.514], "face": "(100)", "cells_in_the_ending": 1, "outer_planes_before_relaxing": "HfN, HfN at 2.3 Å", "on_the_relaxed_bare_face": "each element's outermost atom lies at a depth of 0.0 Å for N and 0.2 Å for Hf", "bare_work_function_eV": 2.15}, "film": {"formula": "ThGe", "space_group": "Fm-3m", "lattice_lengths_A": [6.074, 6.074, 6.074], "face": "(100)", "cells_in_the_ending": 1, "outer_planes_before_relaxing": "ThGe, ThGe at 3.0 Å", "on_the_relaxed_bare_face": "each element's outermost atom lies at a depth of 0.0 Å for Ge and 0.1 Å for Th", "note": "The lattice lengths are the unstrained crystal's, and the bare levels the strained film's.", "bare_work_function_eV": 3.87}, "fit": "5 cells of ThGe(100) on 9 of HfN(100), with [031] along [011], in 91.7 Å² and 148 atoms; the film is strained by −0.3% and −0.3% in the plane and +0.2% along its normal", "values": {"work_of_separation_J_per_m2": 1.7, "shortest_distance_across_A": 2.73, "contact_potential_eV": 1.72}, "standard_errors": {}, "definitions": {"work_of_separation_J_per_m2": "The energy to part the interface into two relaxed slabs, with the film still strained.", "shortest_distance_across_A": "The shortest distance between an atom of the substrate and one of the film.", "contact_potential_eV": "The film's work function less the substrate's, on the bare faces that join."}, "search": ["the learned potential PET-MAD, with D3's dispersion, relaxed 32 placings, and has a work of separation of 1.41 J/m² for this one", "HfN ends, before relaxing and in one cell of its face, in HfN, HfN at 2.3 Å", "ThGe ends, before relaxing and in one cell of its face, in ThGe, ThGe at 3.0 Å"], "other_endings": [], "bonding": "shortest distance across 2.73 Å (Ge–N, the film's atom first); contacts within 1.17 times their covalent radii and 0.7 Å of both atoms' shortest: Ge–Hf 7.6 per nm² at 2.81–3.25 Å, Th–N 3.3 per nm² at 2.91–3.21 Å, Th–Hf 9.8 per nm² at 3.34–3.91 Å", "structure": {"cell_A": [[9.576, 0.0, 0.0], [0.0, 9.576, 0.0], [0.0, 0.0, 38.4]], "symbols": "Hf N Hf N Hf N Hf N Hf N Hf N Hf N Hf N Hf N Hf N Hf N Hf N Hf N Hf N Hf N Hf N Hf N Hf N Hf N Hf N Hf N Hf N Hf N Hf N Hf N Hf N Hf N Hf N Hf N Hf N Hf N Hf N Hf N Hf N Hf N Hf N Hf N Hf N Hf N Hf N Hf N Hf N Hf N Hf N Hf N Hf N Hf N Hf N Hf N Hf N Hf N Hf N Hf N Hf N Th Ge Th Ge Th Ge Th Ge Th Ge Th Ge Th Ge Th Ge Th Ge Th Ge Th Ge Th Ge Th Ge Th Ge Th Ge Th Ge Th Ge Th Ge Th Ge Th Ge", "substrate_atoms": 108, "positions_from_the_learned_potential_A": [[1.6, 1.6, 7.68], [0.01, 9.58, 7.48], [0.0, 9.57, 9.84], [1.6, 1.6, 9.82], [1.6, 1.6, 12.09], [0.0, 0.0, 12.09], [9.57, 0.0, 14.35], [1.6, 1.6, 14.3], [1.58, 1.61, 16.54], [0.0, 0.01, 16.68], [9.53, 0.01, 18.96], [1.6, 1.61, 18.67], [1.6, 4.79, 7.68], [0.01, 3.19, 7.48], [0.0, 3.19, 9.84], [1.6, 4.79, 9.82], [1.6, 4.79, 12.09], [0.0, 3.19, 12.09], [9.57, 3.19, 14.36], [1.6, 4.79, 14.35], [1.62, 4.78, 16.63], [0.0, 3.2, 16.71], [0.07, 3.22, 19.05], [1.69, 4.77, 18.89], [1.6, 7.98, 7.68], [0.01, 6.38, 7.48], [0.0, 6.38, 9.84], [1.6, 7.98, 9.82], [1.6, 7.98, 12.09], [0.0, 6.38, 12.09], [0.01, 6.38, 14.36], [1.6, 7.98, 14.34], [1.57, 7.95, 16.61], [0.01, 6.36, 16.68], [9.53, 6.33, 18.92], [1.55, 7.94, 18.9], [4.79, 1.6, 7.68], [3.2, 9.58, 7.48], [3.19, 9.57, 9.84], [4.79, 1.6, 9.82], [4.79, 1.6, 12.09], [3.19, 0.0, 12.09], [3.19, 9.57, 14.35], [4.79, 1.6, 14.32], [4.8, 1.59, 16.58], [3.17, 0.0, 16.64], [3.11, 9.57, 18.82], [4.77, 1.52, 18.82], [4.79, 4.79, 7.68], [3.2, 3.19, 7.48], [3.19, 3.19, 9.84], [4.79, 4.79, 9.82], [4.79, 4.79, 12.09], [3.19, 3.19, 12.09], [3.19, 3.2, 14.35], [4.79, 4.79, 14.32], [4.77, 4.79, 16.57], [3.2, 3.19, 16.7], [3.27, 3.12, 18.97], [4.81, 4.84, 18.77], [4.79, 7.98, 7.68], [3.2, 6.38, 7.48], [3.19, 6.38, 9.84], [4.79, 7.98, 9.82], [4.79, 7.98, 12.09], [3.19, 6.38, 12.09], [3.18, 6.38, 14.35], [4.79, 7.98, 14.31], [4.76, 7.99, 16.56], [3.19, 6.39, 16.7], [3.23, 6.4, 19.12], [4.77, 8.01, 18.78], [7.98, 1.6, 7.68], [6.39, 9.58, 7.48], [6.39, 9.57, 9.84], [7.98, 1.6, 9.82], [7.98, 1.6, 12.09], [6.38, 0.0, 12.09], [6.38, 0.01, 14.36], [7.98, 1.6, 14.35], [7.99, 1.61, 16.64], [6.39, 0.0, 16.67], [6.39, 9.56, 18.92], [7.98, 1.65, 18.96], [7.98, 4.79, 7.68], [6.39, 3.19, 7.48], [6.39, 3.19, 9.84], [7.98, 4.79, 9.82], [7.98, 4.79, 12.09], [6.38, 3.19, 12.09], [6.39, 3.19, 14.36], [7.98, 4.79, 14.31], [7.99, 4.77, 16.56], [6.38, 3.19, 16.69], [6.38, 3.24, 18.95], [7.93, 4.81, 18.76], [7.98, 7.98, 7.68], [6.39, 6.38, 7.48], [6.39, 6.38, 9.84], [7.98, 7.98, 9.82], [7.98, 7.98, 12.09], [6.38, 6.38, 12.09], [6.38, 6.38, 14.35], [7.98, 7.98, 14.3], [8.0, 8.0, 16.54], [6.38, 6.39, 16.61], [6.4, 6.44, 18.71], [8.0, 7.95, 18.72], [1.53, 1.08, 30.75], [2.49, 3.96, 30.92], [2.48, 3.96, 27.79], [1.52, 1.09, 27.81], [1.52, 1.1, 24.83], [2.47, 3.95, 24.85], [2.35, 4.09, 22.01], [1.56, 1.22, 21.21], [3.44, 6.83, 30.75], [4.4, 0.13, 30.92], [4.39, 0.13, 27.79], [3.43, 6.83, 27.81], [3.44, 6.83, 24.85], [4.38, 0.15, 24.79], [4.43, 0.09, 21.91], [3.5, 6.78, 21.85], [7.27, 8.74, 30.75], [8.23, 2.04, 30.92], [8.22, 2.04, 27.79], [7.26, 8.75, 27.81], [7.25, 8.75, 24.79], [8.23, 2.05, 24.75], [8.11, 1.92, 21.79], [7.26, 8.65, 21.54], [9.19, 4.91, 30.75], [0.57, 7.79, 30.92], [0.56, 7.79, 27.79], [9.18, 4.92, 27.81], [9.2, 4.93, 24.8], [0.55, 7.82, 24.77], [0.79, 7.9, 21.84], [9.16, 5.0, 21.54], [5.36, 3.0, 30.75], [6.32, 5.87, 30.92], [6.31, 5.87, 27.79], [5.35, 3.0, 27.81], [5.33, 3.0, 24.79], [6.33, 5.87, 24.83], [6.27, 5.76, 22.0], [5.22, 3.01, 21.55]], "relaxed_positions_A": [[1.6, 1.6, 7.68], [0.01, 9.58, 7.48], [0.0, 9.57, 9.84], [1.6, 1.6, 9.82], [1.6, 1.6, 12.09], [0.0, 0.0, 12.09], [9.57, -0.0, 14.36], [1.59, 1.59, 14.29], [1.59, 1.6, 16.52], [-0.0, -0.0, 16.67], [9.55, 0.04, 18.9], [1.59, 1.59, 18.64], [1.6, 4.79, 7.68], [0.01, 3.19, 7.48], [0.0, 3.19, 9.84], [1.6, 4.79, 9.82], [1.6, 4.79, 12.09], [0.0, 3.19, 12.09], [9.57, 3.19, 14.36], [1.59, 4.79, 14.32], [1.62, 4.77, 16.59], [0.0, 3.19, 16.69], [0.06, 3.21, 18.96], [1.67, 4.76, 18.87], [1.6, 7.98, 7.68], [0.01, 6.38, 7.48], [0.0, 6.38, 9.84], [1.6, 7.98, 9.82], [1.6, 7.98, 12.09], [0.0, 6.38, 12.09], [0.0, 6.38, 14.37], [1.6, 7.98, 14.31], [1.57, 7.96, 16.58], [0.0, 6.37, 16.66], [9.54, 6.33, 18.9], [1.54, 7.94, 18.88], [4.79, 1.6, 7.68], [3.2, 9.58, 7.48], [3.19, 9.57, 9.84], [4.79, 1.6, 9.82], [4.79, 1.6, 12.09], [3.19, 0.0, 12.09], [3.19, 9.57, 14.36], [4.79, 1.6, 14.3], [4.79, 1.57, 16.56], [3.17, -0.01, 16.66], [3.11, 9.55, 18.85], [4.78, 1.52, 18.81], [4.79, 4.79, 7.68], [3.2, 3.19, 7.48], [3.19, 3.19, 9.84], [4.79, 4.79, 9.82], [4.79, 4.79, 12.09], [3.19, 3.19, 12.09], [3.19, 3.19, 14.36], [4.79, 4.78, 14.29], [4.78, 4.78, 16.55], [3.2, 3.18, 16.68], [3.24, 3.11, 18.89], [4.8, 4.82, 18.75], [4.79, 7.98, 7.68], [3.2, 6.38, 7.48], [3.19, 6.38, 9.84], [4.79, 7.98, 9.82], [4.79, 7.98, 12.09], [3.19, 6.38, 12.09], [3.19, 6.38, 14.35], [4.79, 7.97, 14.29], [4.76, 7.99, 16.53], [3.18, 6.38, 16.67], [3.22, 6.38, 19.0], [4.78, 8.0, 18.75], [7.98, 1.6, 7.68], [6.39, 9.58, 7.48], [6.39, 9.57, 9.84], [7.98, 1.6, 9.82], [7.98, 1.6, 12.09], [6.38, 0.0, 12.09], [6.38, 0.0, 14.36], [7.98, 1.59, 14.32], [7.99, 1.61, 16.59], [6.39, 0.0, 16.66], [6.41, 9.56, 18.9], [7.98, 1.64, 18.94], [7.98, 4.79, 7.68], [6.39, 3.19, 7.48], [6.39, 3.19, 9.84], [7.98, 4.79, 9.82], [7.98, 4.79, 12.09], [6.38, 3.19, 12.09], [6.38, 3.18, 14.36], [7.98, 4.78, 14.29], [7.99, 4.77, 16.55], [6.38, 3.18, 16.67], [6.36, 3.22, 18.94], [7.93, 4.79, 18.74], [7.98, 7.98, 7.68], [6.39, 6.38, 7.48], [6.39, 6.38, 9.84], [7.98, 7.98, 9.82], [7.98, 7.98, 12.09], [6.38, 6.38, 12.09], [6.38, 6.38, 14.36], [7.98, 7.98, 14.28], [8.0, 7.99, 16.53], [6.38, 6.39, 16.62], [6.38, 6.43, 18.72], [7.99, 7.96, 18.7], [1.55, 1.19, 30.77], [2.51, 4.06, 30.95], [2.5, 4.06, 27.82], [1.54, 1.19, 27.84], [1.52, 1.18, 24.78], [2.51, 4.04, 24.84], [2.4, 4.18, 21.94], [1.58, 1.25, 21.35], [3.47, 6.93, 30.77], [4.43, 0.23, 30.95], [4.42, 0.23, 27.82], [3.46, 6.94, 27.84], [3.44, 6.95, 24.82], [4.4, 0.24, 24.83], [4.47, 0.3, 21.93], [3.53, 6.93, 21.74], [7.3, 8.85, 30.77], [8.26, 2.15, 30.95], [8.25, 2.15, 27.82], [7.29, 8.85, 27.84], [7.31, 8.88, 24.79], [8.25, 2.16, 24.81], [8.19, 2.03, 21.81], [7.24, 8.78, 21.64], [9.21, 5.02, 30.77], [0.6, 7.89, 30.95], [0.59, 7.89, 27.82], [9.2, 5.02, 27.84], [9.22, 5.01, 24.79], [0.57, 7.89, 24.81], [0.73, 7.94, 21.85], [9.19, 5.05, 21.61], [5.38, 3.1, 30.77], [6.34, 5.98, 30.95], [6.33, 5.98, 27.82], [5.37, 3.11, 27.84], [5.38, 3.09, 24.8], [6.34, 6.0, 24.87], [6.33, 5.92, 22.04], [5.34, 3.15, 21.66]], "largest_force_eV_per_A": 0.052}, "run_times": ["structure search with the learned potential PET-MAD and D3 (148 atoms): 173 s on 16 vCPUs (AMD EPYC).", "r²SCAN+rVV10 relaxation of a slab in our DFT code, 3 runs (40 to 148 atoms): 61 to 676 s each on 16 vCPUs (AMD EPYC).", "r²SCAN+rVV10 single point of a slab in our DFT code, 3 runs (40 to 148 atoms): 28 to 486 s each on 16 vCPUs (AMD EPYC, Intel Xeon)."]}